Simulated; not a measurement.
{"formula": "C3H15Cl3MnNO3P", "space_group": "P2_1", "property": "magnetic ordering temperature, exchange couplings and magnons", "method": {"name": "r²SCAN+rVV10 fit to collinear orders' energies, with a classical Monte Carlo", "program": "The DFT code and UppASD 6.0.2", "known_error": "On insulators in our tests, it came within a quarter of the measured ordering temperature for 8 of 17, and was mostly too high."}, "notes": ["These values belong to the calculated collinear order, which may well not be the real one, and another order would have others.", "The couplings are from the energies of collinear orders, with the relaxed crystal held. 13 runs were made, in cells of up to 108 atoms. The k-meshes have 12 to 20 points.", "The model leaves out anisotropy, which can hold a collinear order against a small gain.", "The Curie–Weiss temperature is much rougher than an ordering temperature, and can have the wrong sign where couplings compete.", "A coupling's neighbours are the number of such pairs that an atom of its first site has, on average.", "With the same couplings, quantum spins S would have mean-field and Curie–Weiss temperatures (S + 1)/S times as large as these classical ones.", "For Cr, Mn, Fe and Ni, r²SCAN's couplings are about 1.2 to 2.2 times too strong (judging by Alaei et al., arXiv:2504.15764). Classical spins order too low, which partly hides that in the temperature.", "The remaining notes are on the crystal's structure and ground state.", "Without a U, the gap in r²SCAN+rVV10 of a compound with moments on an open d shell can be several times too narrow.", "r²SCAN+rVV10 can choose the wrong magnetic order, or give one to a crystal that really has none."], "caution": "Some of these results are doubtful; see the notes after them.", "values": {"curie_temperature_K": null, "mean_field_temperature_K": null, "curie_weiss_temperature_K": -2.9, "model_keeps_the_order": false, "magnon_bandwidth_meV": null, "mean_spins_with_what_they_induce_μB": {"Mn": 5.0}, "chief_couplings": [{"pair": "Mn–Mn", "distance_Å": 5.72, "neighbours": 2, "J_meV": -0.06}, {"pair": "Mn–Mn", "distance_Å": 6.24, "neighbours": 2, "J_meV": -0.3}, {"pair": "Mn–Mn", "distance_Å": 8.14, "neighbours": 2, "J_meV": -0.01}, {"pair": "Mn–Mn", "distance_Å": 8.45, "neighbours": 2, "J_meV": -0.01}]}, "structure": {"cell": {"a": 6.244, "b": 10.525, "c": 8.45, "beta": 98.76}, "sites": [["N", "2a", 0.1025, -0.0058, 0.4035], ["H", "2a", 0.0014, 0.9843, 0.2957], ["H", "2a", 0.024, 0.0483, 0.4793], ["H", "2a", 0.1251, 0.9027, 0.4479], ["H", "2a", 0.1165, 0.2971, 0.4461], ["H", "2a", 0.1903, 0.8929, -0.0057], ["H", "2a", 0.2152, 0.4053, 0.3104], ["H", "2a", 0.2392, 0.4922, 0.0096], ["H", "2a", 0.3601, 0.8335, 0.1255], ["H", "2a", 0.3332, 0.6957, 0.7217], ["H", "2a", 0.3984, 0.3291, 0.4666], ["H", "2a", 0.3942, 0.5508, 0.1527], ["H", "2a", 0.4055, 0.977, 0.3274], ["H", "2a", 0.4042, 0.0739, 0.4995], ["H", "2a", 0.4563, 0.6295, 0.9087], ["H", "2a", 0.4619, 0.7964, 0.8756], ["Mn", "2a", 0.0089, 0.1854, 0.8687], ["C", "2a", 0.2499, 0.3188, 0.3808], ["C", "2a", 0.3151, 0.049, 0.3824], ["C", "2a", 0.4675, 0.7033, 0.8202], ["P", "2a", 0.2814, 0.1883, 0.2519], ["O", "2a", 0.089, 0.1684, 0.1222], ["O", "2a", 0.2043, 0.8471, 0.0962], ["O", "2a", 0.2419, 0.546, 0.1045], ["Cl", "2a", 0.1898, 0.6956, 0.4193], ["Cl", "2a", 0.2537, 0.0158, 0.7949], ["Cl", "2a", 0.2832, 0.3585, 0.8253]], "relaxed_in": "r²SCAN+rVV10", "starting_structure": "a measured one from the Crystallography Open Database"}, "ground_state": {"method": "r²SCAN+rVV10", "program": "dft", "energy_above_hull_meV_per_atom": 58, "magnetic_order": "ferromagnetic", "kind_of_order_is_decided_in_this_method": false}, "notes_on_the_results": {"notes": ["They are fitted to E = −Σ J e·e over pairs of unit vectors, so a positive J favours parallel spins. There are 5 couplings, out to 8.4 Å, which take in those of longer bonds. Of the couplings, 1 is too small to tell from none, and taken as none. The fit misses the energies by 0.01 meV per spin, where those energies span 0.74 meV per spin. One of the orders lies 0.74 meV per spin below the calculated order.", "All of one atom's couplings add up to: Mn −0.76 meV.", "Cooled in UppASD, the model ends in a spiral or canted state, 0.74 meV per spin below this order. In that state the Mn–Mn pairs at 5.72 Å that are parallel in this order have a mean cosine of −0.98, and the Mn–Mn pairs at 6.24 Å that are parallel in this order have a mean cosine of −1.00.", "In a classical Monte Carlo (UppASD) the cooled state orders at 1.00 K, against 2.8 K in mean field. Since that state isn't the collinear order that was calculated, neither of its temperatures is given as a value. In one direction its order has next to no stiffness, since its layers or chains are hardly coupled or since couplings cancel, and a lone layer or chain of such spins never quite orders. So the Monte Carlo's figure is only an estimate: the temperature at which the order spreads across the finite sample that was simulated, or across one of its layers. Whether and where the real crystal orders would depend on its anisotropy and on quantum fluctuations, which are left out.", "The remaining notes are on the crystal's structure and ground state.", "The magnetic order is undecided, since the lowest states are too close to rank with confidence.", "The gap depends on the order: in r²SCAN+rVV10 and on the same k-points, another state, with opposed spins and no net moment, has a gap that is 0.12 eV wider."]}, "run_times": {"this_property": ["r²SCAN+rVV10 single point, 13 runs (spin-polarised): from 17 s (54 atoms, 20 k-points) to 66 s (108 atoms, 12 k-points) on 16 vCPUs, summing to 6.0 min.", "UppASD, classical Heisenberg Monte Carlo temperature scan with the model's ground state (2 spins and 8 couplings per cell, supercells of some thousands of spins): 20 s on 16 vCPUs (AMD EPYC).", "Together these used 1.7 vCPU-hours."]}}